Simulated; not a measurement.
{"formula": "Sr3Au11", "space_group": "Immm", "property": "electric field gradients and quadrupole couplings", "method": {"name": "r²SCAN", "program": "dft", "known_error": "These runs use's own PAW data, which differ from the ground state's."}, "notes": ["The gradients are for atoms at rest. Vzz is the tensor's principal value of largest size. A coupling is the size of eQVzz/h, for the isotope's tabulated quadrupole moment Q (Stone, IAEA, INDC(NDS)-0833, 2021). A site's number counts its element's sites in the structure's order.", "Spin–orbit coupling is left out, which can move the gradients at and beside Au. In our tests it moved some heavy elements' by next to nothing, and Bi's in Bi₂Se₃ by over half."], "caution": "Some of these results are doubtful; see the notes after them.", "structure": {"cell": {"a": 4.572, "b": 9.992, "c": 13.664}, "sites": [["Sr", "2a", 0, 0, 0], ["Sr", "4i", 0, 0, 0.3058], ["Au", "2d", 0.5, 0, 0.5], ["Au", "4h", 0, 0.1965, 0.5], ["Au", "8l", 0, 0.2786, 0.1248], ["Au", "8l", 0, 0.3643, 0.33]], "relaxed_in": "r²SCAN", "starting_structure": "a calculated one from the Alexandria database"}, "values": {"sites": {"Sr1": {"Vzz_1e21_V_per_m2": 2.16, "asymmetry": 0.64, "isotope": "87Sr", "quadrupole_coupling_size_MHz": 15.9, "highest_NQR_line_MHz": 2.56}, "Sr2": {"Vzz_1e21_V_per_m2": -0.55, "asymmetry": 0.48, "isotope": "87Sr", "quadrupole_coupling_size_MHz": 4.08, "highest_NQR_line_MHz": 0.668}, "Au1": {"Vzz_1e21_V_per_m2": -18.6, "asymmetry": 0.12, "Vzz_axis": "along b", "isotope": "197Au", "quadrupole_coupling_size_MHz": 246, "highest_NQR_line_MHz": 123}, "Au2": {"Vzz_1e21_V_per_m2": 13.1, "asymmetry": 0.49, "Vzz_axis": "along b", "isotope": "197Au", "quadrupole_coupling_size_MHz": 173, "highest_NQR_line_MHz": 89.9}, "Au3": {"Vzz_1e21_V_per_m2": 20.1, "asymmetry": 0.06, "Vzz_axis": "at 71° to its shortest bond (to Au)", "isotope": "197Au", "quadrupole_coupling_size_MHz": 265, "highest_NQR_line_MHz": 133}, "Au4": {"Vzz_1e21_V_per_m2": -15.1, "asymmetry": 0.43, "Vzz_axis": "towards a neighbouring Au", "isotope": "197Au", "quadrupole_coupling_size_MHz": 200, "highest_NQR_line_MHz": 103}}}, "ground_state": {"method": "r²SCAN", "program": "dft", "energy_above_hull_meV_per_atom": 12, "magnetic_order": "none"}, "notes_on_the_results": {"notes": ["By Löwdin's projections in the DFT code, Au1's d orbitals hold 9.76 electrons, and dxy + dx²−y² − (dxz + dyz)/2 − dz² is +0.01, with z along the axis of Vzz; Au3's d orbitals hold 9.75 electrons, and dxy + dx²−y² − (dxz + dyz)/2 − dz² is −0.01, with z along the axis of Vzz; Au4's d orbitals hold 9.74 electrons, and dxy + dx²−y² − (dxz + dyz)/2 − dz² is +0.01, with z along the axis of Vzz. These counts move charge from anions to cations, so they compare only between sites with like neighbours, and to about 0.03 electron. A positive imbalance makes Vzz more positive, but uneven p orbitals, which aren't counted, often outweigh it.", "The gradient at Au1, Au2, Au3 and Au4 is less sure than the known error says. Those of linear gold(I) were 11 to 38% too small, and those of square-planar gold(III) up to 1.9 mm/s off, most of all where the measured one is near zero.", "At Sr1 and Sr2, a coarser mesh of k-points may change the gradient by up to a quarter, or by 0.04 × 10²¹ V/m² where it is small."]}, "run_times": {"this_property": ["r²SCAN single point with electric field gradients (14 atoms, 675 k-points): 1.7 min on 4 vCPUs (Intel Xeon).", "r²SCAN single point with electric field gradients on a coarser k-mesh as a check (14 atoms, 288 k-points): 71 s on 4 vCPUs (Intel Xeon).", "r²SCAN single point (14 atoms, 288 k-points): 19 s on 16 vCPUs (AMD EPYC).", "Together these used 16 vCPU-minutes."]}}